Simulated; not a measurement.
{"formula": "PdIn2", "space_group": "Fddd", "property": "electric field gradients and quadrupole couplings", "method": {"name": "r²SCAN", "program": "our DFT code", "known_error": "In our tests on 74 crystals, 83 quadrupole couplings of various elements lay typically 10% from the measured ones, and within 25% four times in five, though small ones can be far off."}, "notes": ["The gradients are for atoms at rest. Vzz is the tensor's principal value of largest size. A coupling is the size of eQVzz/h, for the isotope's tabulated quadrupole moment Q (Stone, IAEA, INDC(NDS)-0833, 2021). A site's number counts its element's sites in the structure's order.", "Spin–orbit coupling is left out, which can move the gradients at and beside In. In our tests it moved some heavy elements' by next to nothing, and Bi's in Bi₂Se₃ by over half.", "The gradient at Pd is what is left of large parts that cancel. In our repeats of gradients over 0.3 × 10²¹ V/m² that passed our other checks, our DFT code's and VASP's sizes differed by over a quarter at 3 of 36 sites of Pd and 12 of 55 of Pt.", "The remaining notes are on the crystal's structure and ground state.", "The crystal's relaxation began in space group C2/c with 12 atoms in the primitive cell, and ended within 0.03 Å of the higher symmetry of space group Fddd."], "caution": "Some of these results are doubtful; see the notes after them.", "structure": {"origin_choice": 2, "cell": {"a": 5.436, "b": 10.016, "c": 18.063}, "sites": [["Pd", "16g", 0.125, 0.125, 0.2533], ["In", "16f", 0.125, 0.284, 0.125], ["In", "16g", 0.125, 0.125, 0.5416]], "relaxed_in": "r²SCAN", "starting_structure": "a calculated one from the Alexandria database"}, "values": {"sites": {"Pd": {"Vzz_1e21_V_per_m2": -5.49, "asymmetry": 0.06, "isotope": "105Pd", "quadrupole_coupling_size_MHz": 87.6, "highest_NQR_line_MHz": 26.3}, "In1": {"Vzz_1e21_V_per_m2": -17.0, "asymmetry": 0.74, "Vzz_axis": "at 23° to its shortest bond (to Pd)", "isotope": "115In", "quadrupole_coupling_size_MHz": 317, "highest_NQR_line_MHz": 50.4}, "In2": {"Vzz_1e21_V_per_m2": -7.41, "asymmetry": 0.09, "Vzz_axis": "at 22° to its shortest bond (to Pd)", "isotope": "115In", "quadrupole_coupling_size_MHz": 138, "highest_NQR_line_MHz": 23.0}}}, "ground_state": {"method": "r²SCAN", "program": "our DFT code", "energy_above_hull_meV_per_atom": 42, "magnetic_order": "none"}, "notes_on_the_results": {"notes": ["By Löwdin's projections, In1's p orbital along the axis of Vzz holds 0.78 electrons, and the two across it 0.56 each on average; In2's p orbital along the axis of Vzz holds 0.71 electrons, and the two across it 0.61 each on average. These counts move charge from anions to cations, so they compare only between sites with like neighbours, and to about 0.03 electron. In our tests such counts followed large changes of a gradient, but not always those of about 10%.", "At Pd, a coarser mesh of k-points may change the gradient by up to a quarter, or by 0.04 × 10²¹ V/m² where it is small.", "The remaining notes are on the crystal's structure and ground state.", "Another structure of this formula, one built by analogy with a form of PtIn₂, in space group Fm-3m, lies 33 meV per atom below the crystal."]}, "run_times": {"this_property": ["Our DFT code, r²SCAN single point with electric field gradients, 2 runs (12 atoms): 33 s (432 k-points) and 50 s (864 k-points) on 16 vCPUs (Intel Xeon).", "Our DFT code, r²SCAN single point (12 atoms, 432 k-points): 35 s on 16 vCPUs (Intel Xeon).", "Together these used 31 vCPU-minutes."]}}